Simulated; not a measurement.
{"formula": "Mg(NO3)2", "space_group": "Pca2_1", "property": "effective masses", "method": {"name": "r²SCAN without spin–orbit coupling or phonons, as the bare bands' conductivity masses, averaged over each edge's carriers at 300 K", "program": "The DFT code and BoltzTraP2 26.3.1"}, "notes": ["A carrier's mass is the harmonic mean over directions.", "The distance to the next band is the least at one k-point, among the states within 0.1 eV of the edge.", "A density-of-states mass gives the effective density of states at 300 K, and can lie under the conductivity mass where a band isn't parabolic.", "Values are capped at 50 mₑ. A heavier mass is only rough, and the interpolation's noise can make it far too light.", "Coordinates of k are in the reciprocal axes of the conventional cell.", "The remaining notes are on the crystal's structure and ground state.", "The gap in r²SCAN is typically 20 to 30% too narrow, by our tests."], "caution": "Some of these results are doubtful; see the notes after them.", "structure": {"cell": {"a": 7.497, "b": 15.114, "c": 7.383}, "sites": [["Mg", "4a", 0.0121, 0.1201, 0], ["Mg", "4a", 0.0177, 0.6267, 0.0233], ["N", "4a", 0.147, 0.714, 0.686], ["N", "4a", 0.1592, 0.2026, 0.658], ["N", "4a", 0.1631, 0.9475, 0.8532], ["N", "4a", 0.1754, 0.4554, 0.8553], ["O", "4a", 0.0317, 0.9419, 0.7502], ["O", "4a", 0.0488, 0.2631, 0.682], ["O", "4a", 0.0476, 0.7243, 0.8204], ["O", "4a", 0.0538, 0.4537, 0.7405], ["O", "4a", 0.1485, 0.769, 0.5606], ["O", "4a", 0.1445, 0.1319, 0.7432], ["O", "4a", 0.1629, 0.0023, 0.9796], ["O", "4a", 0.1788, 0.5156, 0.9704], ["O", "4a", 0.2058, 0.3973, 0.3553], ["O", "4a", 0.2058, 0.8981, 0.3313], ["O", "4a", 0.2152, 0.2126, 0.0491], ["O", "4a", 0.2452, 0.6474, 0.6783]], "relaxed_in": "r²SCAN", "starting_structure": "a calculated one from the Materials Project"}, "values": {"electron_mass_mₑ": 13, "electron_masses_by_direction_mₑ": {"along c": 5.0, "along a": 32, "along b": "over 50"}, "electron_density_of_states_mass_mₑ": 11, "effective_density_of_conduction_states_at_300_K_per_cm3": 9.1e+20, "conduction_bottom_at": "Γ", "distance_to_the_next_conduction_band_eV": 0.0, "hole_mass_mₑ": "over 50", "hole_masses_by_direction_mₑ": {"along c": 41, "along a": 46, "along b": "over 50"}, "hole_density_of_states_mass_mₑ": 31, "effective_density_of_valence_states_at_300_K_per_cm3": 4.3e+21, "valence_top_at": "zone-boundary point k = (0.5, 0.5, 0)", "distance_to_the_next_valence_band_eV": 0.0}, "ground_state": {"method": "r²SCAN", "program": "dft", "energy_above_hull_meV_per_atom": 7, "magnetic_order": "none"}, "notes_on_the_results": {"notes": ["Electrons, whose edge lies at Γ: 5.02 mₑ along c, 32.2 along a and 350 along b, with a harmonic mean of 12.9. Their density-of-states mass, with all bands and valleys, is 11.0 mₑ. At the edge's own wavevector, the next band lies 0.03 eV higher. Among the states within 0.1 eV of the edge, that vertical distance falls to zero.", "The valence band comes within 0.02 eV of its top at Γ too.", "Holes, whose edge lies at the zone-boundary point k = (0.5, 0.5, 0): 40.7 mₑ along c, 46.4 along a and 220 along b, with a harmonic mean of 59. Their band comes within 0.02 eV of that edge at Γ, where the gap counts as direct. Their density-of-states mass, with all bands and valleys, is 30.8 mₑ. Two bands meet at the edge, to within 5 meV.", "The remaining notes are on the crystal's structure and ground state.", "The crystal lies 7 meV per atom above another structure of this formula, one from the Materials Project in space group Pa-3."], "on_the_method": {"known_error": "We have no test on bands as narrow as its electrons' and holes', whose masses depend strongly on the functional, and whose real carriers often hop as small polarons."}}, "run_times": {"this_property": ["r²SCAN single point with band energies, 5 runs (72 atoms, 18 k-points): from 26 s (bands at 22 k-points) to 6.6 min (bands at 320 k-points) on 16 vCPUs, summing to 13 min.", "BoltzTraP2, band interpolation and Boltzmann transport (72 atoms, 32 bands, 145 irreducible k-points): 6 s on 4 vCPUs (Intel Xeon).", "Together these used 3.4 vCPU-hours."]}}